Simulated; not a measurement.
{"formula": "AgAuBi", "space_group": "F-43m", "property": "optical response and colour of a metal", "method": {"name": "r²SCAN", "program": "dft", "known_error": "In our tests on 21 metals, its reflectance near 633 nm missed the measured one by 4 percentage points in the median, but by 19 to 28 in copper, TiN and AuAl₂, and in an earlier test by 38 in VN."}, "notes": ["The spectrum is that of independent particles, without local fields or spin–orbit coupling. The free electrons' damping isn't calculated, but taken as 0.1 eV. The transitions between bands are smeared by 0.1 eV, and their lifetimes, which would smooth peaks and dips, are left out.", "A reflectance is a flat surface's at normal incidence, and the colour is that of its mirror reflection in daylight. They and ε are means over polarisations. The film is free-standing and has that mean ε, and the sunlight is AM1.5G. The sphere is far smaller than the wavelength, and a value for a range is a mean over photon energy. The dip is the lowest clear local minimum from 390 to 750 nm, and its place is only rough.", "r²SCAN puts the filled d bands of Ag and Au too high, so any transitions from them begin too low, in a true metal by some tenths of an eV.", "The lowest plasmon is taken as the first energy at which ε₁ rises through zero with an ε₂ under 2, or under 5 if that zero is sharp. The strongest peak of energy loss can lie far higher."], "structure": {"cell": {"a": 6.622}, "sites": [["Ag", "4a", 0, 0, 0], ["Au", "4c", 0.25, 0.25, 0.25], ["Bi", "4b", 0.5, 0.5, 0.5]], "relaxed_in": "r²SCAN", "starting_structure": "a calculated one from the Alexandria database"}, "values": {"unscreened_plasma_energy_of_free_electrons_eV": 5.84, "lowest_plasmon_eV": 1.65, "interband_onset_eV": null, "width_of_clear_window_above_plasmon_eV": 0.0, "reflectance_percent": {"450 nm": 65, "550 nm": 53, "633 nm": 38, "650 nm": 35}, "permittivity_at_633_nm": {"ε1": 13, "ε2": 9.9}, "dip_in_reflectance": {"wavelength_nm": 730, "reflectance_percent": 20}, "interband_ε2": {"0.5 eV": 27, "0.75 eV": 31, "1 eV": 20, "1.25 eV": 11, "1.5 eV": 4.6, "2 eV": 11, "3 eV": 13, "5 eV": 5.5}, "colour_CIELAB": {"L*": 77, "a*": -6, "b*": -12, "C*": 13}, "sunlight_absorbed_by_an_opaque_piece_percent": 40, "daylight_through_a_10_nm_film_percent": 20, "absorption_of_a_small_sphere_in_water_um2_per_um3": {"400 to 700 nm": 10, "700 to 1350 nm": 11}, "mean_interband_ε2_from_800_to_2500_nm": 19}, "ground_state": {"method": "r²SCAN", "program": "dft", "energy_above_hull_meV_per_atom": 71, "magnetic_order": "none"}, "notes_on_the_results": {"notes": ["With the transitions between bands, the lowest plasmon lies at 1.65 eV, where the mean ε₁ rises through zero and ε₂, with the free electrons' part, is 4.0. With such a loss a zero counts only if its width is under a fifth of its energy, and this one's width is 0.16 eV, which depends on the assumed damping.", "Up to 8 eV, the mean ε₂ of the transitions between bands has local peaks of 33 at 0.7 eV, 29 at 2.5 eV and 3.7 at 7.8 eV. It is already over 1 at 0.3 eV, the lowest energy that is looked at, so no onset is given. It is over 1 at the plasmon, so no clear window, in which it would stay under 1, opens there.", "Between 0.5 and 5 eV, a small sphere of it in water absorbs with its most prominent peak at 1.59 eV, where its cross-section for each volume is 38 μm² per μm³ and ε is −2.8 + 4.4i. By 5 eV that cross-section has risen further, to 87. The sphere's plasmon needs ε₁ near −3.5 and a small ε₂."]}, "run_times": {"this_property": ["r²SCAN single point with independent-particle optics (3 atoms, 9×9×9 k-mesh, 48 bands, k·p interpolation between the k-points): 22 s on 4 vCPUs (Intel Xeon)."]}}